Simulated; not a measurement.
{"formula": "Ce4Fe3B6", "space_group": "R-3m", "property": "magnetic ground state among collinear orders", "method": {"name": "r²SCAN", "program": "dft", "known_error": "On compounds of Ce, Yb and the actinides in our tests, it told rightly whether a magnet has a net moment or is an antiferromagnet in 29 of 41, and gave moments to 30 of 43 that have no magnetic order."}, "notes": ["The moments are spins alone, and a site's is that within a sphere whose radius is about 0.4 of its atom's shortest bond.", "A label such as Ce1 counts that element's sites, in the structure's order.", "r²SCAN leaves the 4f electron of trivalent Ce at the Fermi level, which can make an insulator a metal. A partly filled 4f shell has several states in r²SCAN, and a calculation can end in one that is up to 0.1 eV per atom above the lowest. r²SCAN puts the magnetic metals Cr, Fe and Co too low in energy beside many of their compounds, so one that has been made can seem unstable, most of all where that element is among its competing phases.", "r²SCAN can give a metal moments that are too large, or that the real one lacks, and can choose the wrong order.", "The moment on Ce is the spin alone, without the orbital moment, which opposes the spin and is usually larger."], "caution": "Some of these results are doubtful; see the notes after them.", "structure": {"cell": {"a": 5.264, "c": 22.427}, "sites": [["Ce", "6c", 0, 0, 0.2591], ["Ce", "6c", 0, 0, 0.4071], ["Fe", "3a", 0, 0, 0], ["Fe", "6c", 0, 0, 0.1117], ["B", "18g", 0.3319, 0, 0.5]], "relaxed_in": "r²SCAN", "starting_structure": "a calculated one from the Materials Project"}, "values": {"magnetic_order": "antiferromagnetic", "kind_of_order_is_decided_in_this_method": true, "net_moment_μB_per_formula_unit": 0.0, "site_moments_μB": {"Ce1": [0.81, -0.81], "Ce2": [0.83, -0.83], "Fe1": [3.13, -3.13], "Fe2": [1.75, -1.75]}, "list_of_orders": [{"order": "the ground state's order (spins opposed in all of the Fe2–Fe2 pairs at 3.88 Å and all of the Ce1–Fe2 pairs at 3.16 Å)", "energy_meV_per_magnetic_atom": -17.2}, {"order": "Ce opposed to Fe (spins opposed in none of the Fe2–Fe2 pairs at 3.88 Å and all of the Ce1–Fe2 pairs at 3.16 Å)", "energy_meV_per_magnetic_atom": 0}, {"order": "Ce opposed to Fe (spins opposed in none of the Fe2–Fe2 pairs at 3.88 Å and all of the Ce1–Fe2 pairs at 3.16 Å) with another filling of the orbitals", "energy_meV_per_magnetic_atom": 6.4}]}, "ground_state": {"method": "r²SCAN", "program": "dft", "energy_above_hull_meV_per_atom": 18}, "notes_on_the_results": {"notes": ["By their coarse meshes of k-points, the list's energies can be several meV off.", "Fe spins are parallel out to 2.50 Å, and opposed in all of the Fe2–Fe2 pairs at 3.91 Å and in none at 5.01 Å. Ce spins are parallel out to 3.32 Å, and opposed in all of the Ce2–Ce2 pairs at 4.17 Å and in none at 4.49 Å.", "This is the lowest state found from 63 collinear starts. The list's distances and energies, per Ce or Fe atom, are from rougher runs with fewer k-points, on the structure relaxed from parallel spins. With the two compared states relaxed and with the full k-points, this state lies 18.9 meV per Ce or Fe atom below the state that parallel spins led to. Some spins of a parallel start turned over by themselves, so there is no relaxed parallel state to compare with. The list leaves out further states, from −5.6 up."]}}